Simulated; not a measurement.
{"material": "amorphous Ta₈₇Ba₁₃ oxide", "family": "optical oxide films and glasses", "design": {"base": "Ta", "second": "Ba", "second_percent": 13, "third": null, "third_percent": 0, "fourth": null, "fourth_percent": 0}, "nominal_atomic_percent": {"Ba": 3.93, "O": 69.74, "Ta": 26.32}, "method": "One cell of this glass, which learned potentials quenched from the melt and DFT then relaxed. One cell's values scatter about the glass's. Springs kept the hot anions from pairing. So fast a quench leaves more disorder than a real glass has, and the composition may really crystallise or unmix. VASP then calculated the cells in r²SCAN+rVV10 at one k-point, without spin. A cell counts as relaxed if no force is over 0.15 eV/Å. A learned potential proposes how the ions follow a strain or a field, and directions in which it slides are pinned. That can leave one cell's modulus a fifth too high. The moduli are Voigt's averages, an upper bound. Neighbours are counted within 1.32 times the cation's usual distance to its three nearest anions, and their means are over the cations. The mean bond length averages each kind of bond's median. The formation energy is from the elements' crystals and molecules, whose runs had their own cutoff and k-meshes, with no correction. The electrons' responses are plain r²SCAN's. The spectrum is of independent electrons on a finer mesh, with the empty bands raised by HSE06's shift. Tauc's line is fitted where α is 30,000 to 200,000 per cm, and no gap is given where it ends well below the cells' lowest transitions. The index is at 633 nm, from ε∞ in a finite field, with that spectrum's dispersion.", "check_against_measurements": {"summary": "Against measurements on dense films and bulk glasses of oxides and oxynitrides, this method's mean error, and its root-mean-square error in a change, were: density 1% low and 5% (45 cases); Young's modulus 18% low and 21% (29 cases); index 1% high and 3% (34 cases); dielectric constant κ 3% low and 37% (76 cases); Tauc gap 13% low and 23% (31 cases, and 1 with no value). Over amorphous materials of all sorts, they were 1% high and 2% for 50 bond lengths, and 1% high and 13% for 53 coordination numbers. No formation energy or thermal conductivity was compared.", "properties": {"density": {"bar": "met", "least_change_taken_as_resolved": "12%"}, "Young's modulus": {"bar": "missed, with an error in a change of 21% (23% among films), against a bar of 11% and 64% for predicting no change", "least_change_taken_as_resolved": "26%"}, "refractive index": {"bar": "missed, with an error in a change of 4.1% among films, against a bar of 3.5% and 19% for predicting no change", "least_change_taken_as_resolved": "7%"}, "dielectric constant κ": {"bar": "missed, with an error in a change of 37% (45% among films), against a bar of 15% and 90% for predicting no change", "least_change_taken_as_resolved": "57%"}, "Tauc gap": {"bar": "missed, with an error in a change of 23%, against a bar of 9% and 39% for predicting no change", "least_change_taken_as_resolved": "26%"}, "mean bond length": {"bar": "missed, with an error in a change of 2.7% among films, against a bar of 2% and 22% for predicting no change", "least_change_taken_as_resolved": "4%"}, "mean coordination number": {"bar": "missed, with an error in a change of 13% (15% among films), against a bar of 10% and 69% for predicting no change", "least_change_taken_as_resolved": "17%"}}}, "atoms_in_the_cell": {"Ba": 4, "O": 69, "Ta": 26}, "density_g_per_cm3": 7.451, "youngs_modulus_gpa": 87.623, "mean_coordination": 6.167, "mean_bond_length_angstrom": 2.111, "formation_energy_ev_per_atom": -3.122, "bulk_modulus_gpa": 66.699, "shear_modulus_gpa": 34.2, "failures": [], "structure_from_the_learned_potential": {"cubic_cell_side_angstrom": 11.357, "positions_angstrom": {"Ba": [[0.561, 11.256, 6.548], [7.991, 4.87, 11.28], [1.518, 10.734, 2.467], [1.505, 3.539, 8.222]], "O": [[5.815, 0.382, 2.892], [10.899, 10.354, 4.145], [2.835, 1.892, 6.159], [1.004, 7.296, 1.049], [4.002, 9.633, 4.395], [10.954, 2.893, 10.315], [10.901, 9.02, 8.478], [9.111, 4.113, 8.754], [3.429, 7.697, 7.686], [8.419, 2.15, 11.129], [3.29, 4.99, 1.725], [8.809, 4.389, 5.94], [1.343, 3.098, 2.468], [3.596, 11.334, 0.652], [3.214, 8.673, 2.135], [7.731, 1.717, 8.746], [8.481, 3.162, 2.389], [7.029, 9.896, 10.361], [9.481, 0.192, 9.724], [5.415, 8.939, 6.564], [10.026, 4.829, 3.748], [6.671, 4.792, 7.543], [10.655, 1.999, 7.678], [3.497, 6.711, 11.33], [5.976, 1.12, 0.035], [3.348, 7.218, 5.11], [5.573, 4.15, 10.03], [5.605, 5.081, 0.952], [0.962, 1.189, 4.355], [1.581, 1.341, 0.114], [10.694, 1.553, 1.43], [3.75, 4.294, 4.198], [7.469, 2.436, 4.765], [5.761, 0.152, 8.721], [0.778, 10.131, 11.324], [8.151, 11.217, 0.704], [3.354, 1.406, 3.03], [3.587, 5.333, 9.286], [4.798, 6.784, 2.898], [6.136, 9.27, 1.695], [2.009, 4.051, 10.915], [7.542, 6.8, 6.363], [7.672, 9.005, 7.949], [3.024, 9.379, 9.987], [8.913, 9.027, 2.424], [5.285, 7.584, 9.416], [7.661, 10.69, 5.302], [7.428, 7.587, 0.019], [9.534, 9.111, 11.064], [0.794, 11.316, 9.17], [3.273, 10.636, 6.985], [4.008, 2.788, 0.433], [10.187, 6.549, 7.384], [6.828, 5.117, 3.697], [7.989, 6.519, 9.1], [3.174, 0.921, 9.111], [9.121, 8.722, 5.373], [1.591, 6.126, 3.416], [3.746, 4.888, 6.753], [1.276, 5.937, 6.637], [1.374, 7.122, 9.185], [6.53, 8.492, 4.26], [1.372, 8.7, 6.404], [11.095, 4.566, 1.284], [4.711, 2.642, 7.881], [1.27, 3.993, 4.847], [5.395, 0.788, 5.842], [5.489, 2.947, 2.555], [8.539, 0.457, 3.242]], "Ta": [[2.564, 6.945, 1.733], [3.26, 7.582, 9.538], [7.03, 8.094, 9.492], [2.343, 2.321, 4.407], [8.577, 5.497, 7.475], [8.265, 4.056, 4.151], [2.293, 11.217, 10.42], [7.899, 9.259, 0.823], [2.662, 5.531, 5.362], [4.627, 1.356, 1.503], [4.433, 0.756, 7.596], [10.752, 10.114, 10.008], [9.561, 2.245, 9.095], [0.495, 7.504, 7.565], [4.014, 4.632, 11.188], [5.042, 8.62, 3.089], [0.762, 2.998, 0.479], [9.162, 10.021, 4.005], [8.908, 1.5, 1.556], [5.06, 4.737, 2.784], [3.589, 8.923, 6.177], [0.398, 4.668, 3.058], [7.293, 8.586, 6.083], [6.671, 0.759, 4.496], [7.227, 0.529, 10.177], [5.029, 4.416, 8.197]]}}, "structure_relaxed_by_dft": {"cubic_cell_side_angstrom": 11.232, "positions_angstrom": {"Ba": [[0.417, 11.145, 6.434], [8.151, 4.92, 11.205], [1.396, 10.665, 2.479], [1.534, 3.469, 8.16]], "O": [[5.613, 0.143, 2.89], [10.612, 10.368, 4.049], [2.687, 2.004, 6.115], [0.913, 6.304, 1.43], [3.784, 9.659, 4.278], [10.955, 2.619, 10.072], [10.936, 8.932, 8.326], [9.201, 4.151, 8.683], [2.956, 7.768, 7.624], [8.353, 2.178, 10.951], [3.394, 4.813, 1.805], [9.013, 4.477, 5.832], [1.34, 3.217, 2.364], [3.605, 11.019, 0.712], [3.042, 8.534, 2.06], [7.591, 1.798, 8.592], [8.459, 3.181, 2.372], [6.808, 9.778, 10.231], [9.285, 0.154, 9.505], [5.227, 8.906, 6.549], [9.95, 5.081, 3.506], [6.821, 4.62, 7.477], [10.439, 1.982, 7.397], [3.522, 6.566, 0.05], [5.939, 1.08, 0.06], [3.538, 7.18, 5.113], [5.633, 4.218, 9.981], [5.699, 4.853, 1.087], [0.809, 1.284, 4.277], [1.637, 1.184, 0.264], [10.599, 1.399, 1.414], [3.77, 4.152, 4.234], [7.595, 2.5, 4.813], [5.689, 0.172, 8.543], [0.709, 9.881, 11.197], [8.086, 11.078, 0.632], [3.238, 1.434, 2.983], [3.55, 5.232, 9.203], [4.629, 6.696, 2.821], [5.952, 9.132, 1.619], [2.069, 3.913, 10.833], [7.452, 6.784, 6.351], [7.555, 9.028, 7.877], [3.034, 9.184, 9.984], [8.693, 8.905, 2.384], [5.19, 7.331, 9.049], [7.385, 10.702, 5.194], [7.183, 7.466, 11.227], [9.315, 8.921, 10.823], [0.754, 11.225, 9.118], [3.118, 10.639, 6.871], [4.092, 2.705, 0.536], [10.248, 6.56, 7.279], [6.783, 5.118, 3.777], [8.046, 6.542, 8.996], [3.143, 0.893, 9.081], [8.925, 8.758, 5.355], [1.839, 6.168, 3.584], [4.012, 5.047, 6.659], [1.424, 5.775, 6.665], [1.313, 6.933, 9.273], [6.346, 8.415, 4.218], [1.289, 8.626, 6.07], [10.732, 4.245, 1.099], [4.571, 2.698, 7.893], [1.218, 4.107, 4.671], [5.258, 1.017, 5.735], [5.65, 2.667, 2.889], [8.273, 0.536, 3.133]], "Ta": [[2.716, 6.707, 1.851], [3.186, 7.379, 9.468], [6.894, 7.988, 9.342], [2.207, 2.409, 4.329], [8.627, 5.503, 7.39], [8.32, 4.112, 4.106], [2.265, 11.006, 10.333], [7.713, 9.149, 0.77], [2.734, 5.495, 5.3], [4.56, 1.156, 1.542], [4.319, 0.828, 7.481], [10.593, 9.96, 9.856], [9.45, 2.227, 8.884], [0.714, 7.428, 7.471], [4.048, 4.49, 11.102], [4.885, 8.58, 3.058], [0.741, 2.869, 0.455], [8.882, 9.995, 3.929], [8.807, 1.523, 1.475], [5.155, 4.499, 2.857], [3.419, 8.916, 6.039], [0.426, 4.883, 2.765], [7.118, 8.563, 6.058], [6.507, 0.985, 4.356], [7.124, 0.536, 9.987], [5.11, 4.439, 8.107]]}}, "run_times": ["melt and quench on the learned potential PET-MAD-S 1.6 (with VASP's single points, to correct its pressure), 6 runs (99 atoms): 5,496 to 9,424 s each on 4 vCPUs (AMD EPYC, Intel Xeon).", "r²SCAN+rVV10 relaxation in VASP, 6 runs (99 atoms): 428 to 3,163 s each on 16 vCPUs (AMD EPYC, Intel Xeon).", "r²SCAN response to a field in VASP, 4 runs (99 atoms): 1,337 to 3,276 s each on 16 vCPUs (AMD EPYC, Intel Xeon).", "r²SCAN+rVV10 force constants in VASP, 4 runs (99 atoms): 752 to 1,174 s each on 16 vCPUs (AMD EPYC, Intel Xeon).", "r²SCAN+rVV10 elastic constants in VASP, 6 runs (99 atoms): 897 to 1,565 s each on 16 vCPUs (AMD EPYC, Intel Xeon).", "HSE06 levels in VASP, 4 runs (99 atoms): 279 to 482 s each on 16 vCPUs (AMD EPYC, Intel Xeon).", "r²SCAN optical spectrum in VASP, 4 runs (99 atoms): 706 to 1,098 s each on 16 vCPUs (AMD EPYC)."]}